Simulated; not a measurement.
{"formula": "Cu3MgV4O14", "space_group": "P1", "property": "orbital make-up of the electronic states", "method": {"name": "r²SCAN+U (U = 3 eV on Cu and 1 eV on V), with Löwdin's projections of the states", "program": "our DFT code", "known_error": "In our tests on eleven compounds of Cr to Ni, VASP's U, which acts on other orbitals than our DFT code's, gave the d states 1 to 9 points more of the valence edge, in one made the lowest empty state another band's, and moved the d states' centre up by up to 0.4 eV and the anion's p down by up to 0.6 in the five where those were compared, while another choice of orbitals often changes a share by 10 to 60% of itself."}, "notes": ["Our DFT code projects the states on free atoms' orbitals, made orthogonal by Löwdin's method, and our own script averages over energy, so counts and shares are approximate.", "A shell's centre is the mean energy of the middle 80% of its filled states, over all its element's atoms, and its marks are the means around their 10% and 90% points. Its count includes its share of the bonds, so a formally empty shell has one too.", "What a shell has below the lowest energy that is counted, as in the 2s bands of N, O and F, is left out, so its count can be short.", "Energies are from the valence-band top, and states are counted down to −12 eV. A shell may have gaps between its marks, so its centre is a mean and needn't be a level. Weight in a distant band can pull a mark far out, and the centre too.", "The U lowers the filled states of the shell that it acts on and raises the empty ones, so these figures depend on its size.", "The shares of the highest filled and the lowest empty state are means over any states that are degenerate with them. Those within 0.3 eV can differ, since a flatter band nearby can outweigh that state.", "The rest of the states lies in shells that aren't named, such as most elements' outer s, or in no orbital, as between the atoms. Most metals' empty p shells aren't projected on, so their neighbours' counts and shares take in part of that weight.", "The remaining notes are on the crystal's structure and ground state.", "In our tests on ten oxides and oxychlorides of divalent Cu, the gap in r²SCAN with a U missed measured ones by 0.4 eV on average, and was from 1.0 too narrow to 0.4 too wide.", "r²SCAN+U can choose the wrong magnetic order, or give one to a crystal that really has none."], "caution": "The crystal's structure or ground state is in some doubt; see the notes after the results.", "structure": {"cell": {"a": 5.535, "b": 5.6, "c": 10.124, "alpha": 104.1, "beta": 103.46, "gamma": 92.88}, "sites": [["Cu", "1a", 0, 0, 0], ["Cu", "1a", 0.1512, 0.8488, 0.5007], ["Cu", "1a", 0.6259, 0.6139, 0.5294], ["Mg", "1a", 0.7972, 0.4954, 0.0369], ["V", "1a", 0.3801, 0.776, 0.2243], ["V", "1a", 0.3841, 0.6824, 0.8008], ["V", "1a", 0.8434, 0.2307, 0.3031], ["V", "1a", 0.9372, 0.228, 0.7271], ["O", "1a", 0.0362, 0.0669, 0.3859], ["O", "1a", 0.0868, 0.7638, 0.1166], ["O", "1a", 0.2097, 0.8718, 0.8791], ["O", "1a", 0.2481, 0.3716, 0.7679], ["O", "1a", 0.3741, 0.7135, 0.3833], ["O", "1a", 0.3963, 0.7431, 0.6409], ["O", "1a", 0.5343, 0.0757, 0.2575], ["O", "1a", 0.5342, 0.5723, 0.1412], ["O", "1a", 0.6691, 0.7128, 0.9094], ["O", "1a", 0.7465, 0.397, 0.6471], ["O", "1a", 0.8497, 0.5166, 0.4099], ["O", "1a", 0.8642, 0.2196, 0.8843], ["O", "1a", 0.9234, 0.2515, 0.151], ["O", "1a", 0.9197, 0.9423, 0.617]], "relaxed_in": "r²SCAN+U (U = 3 eV on Cu and 1 eV on V)", "starting_structure": "a calculated one from the Materials Project"}, "values": {"filled_shells": {"Cu 3d": {"electrons_per_atom": 9.1, "centre_eV": -3.14, "lower_mark_eV": -5.3, "upper_mark_eV": -1.0}, "V 3d": {"electrons_per_atom": 2.9, "centre_eV": -3.39, "lower_mark_eV": -4.8, "upper_mark_eV": -1.5}, "O 2p": {"electrons_per_atom": 4.9, "centre_eV": -2.53, "lower_mark_eV": -4.7, "upper_mark_eV": -0.6}}, "shares_within_0.3_eV_of_the_valence_band_top_percent": {"O 2p": 77, "Cu 3d": 17, "V 3d": 3, "the rest": 2}, "shares_within_0.3_eV_of_the_conduction_band_bottom_percent": {"Cu 3d": 56, "V 3d": 21, "O 2p": 17, "the rest": 5}, "shares_of_the_highest_filled_state_percent": {"O 2p": 82, "Cu 3d": 16, "V 3d": 1, "the rest": 1}, "shares_of_the_lowest_empty_state_percent": {"Cu 3d": 53, "V 3d": 28, "O 2p": 13, "the rest": 6}, "other_spins_edge_below_the_valence_band_top_eV": 0.09, "other_spins_edge_above_the_conduction_band_bottom_eV": 0.07, "top_and_bottom_have_opposite_spins": false}, "ground_state": {"method": "r²SCAN+U", "program": "our DFT code", "energy_above_hull_meV_per_atom": 3, "magnetic_order": "ferrimagnetic", "kind_of_order_is_decided_in_this_method": false}, "notes_on_the_results": {"notes": ["The remaining notes are on the crystal's structure and ground state.", "The magnetic order is undecided, since the lowest states are too close to rank with confidence.", "The gap depends on the order: in r²SCAN+U and on the same k-points, another state, with opposed spins and no net moment, has a gap that is 0.10 eV wider.", "The electrons with a U may settle in several states, and this is the lowest that a search found in this cell."]}, "run_times": {"this_property": ["Our DFT code, r²SCAN+U single point with density of states (22 atoms, 75 k-points, 726-point k-mesh for the density of states, spin-polarised): 4.9 min on 16 vCPUs (AMD EPYC)."]}}